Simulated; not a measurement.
{"formula": "BaCuBi2", "space_group": "Cmcm", "property": "optical response and colour of a metal", "method": {"name": "r²SCAN+rVV10", "program": "dft", "known_error": "In our tests on 21 metals, its reflectance near 633 nm missed the measured one by 4 percentage points in the median, but by 19 to 28 in copper, TiN and AuAl₂, and in an earlier test by 38 in VN."}, "notes": ["The spectrum is that of independent particles, without local fields or spin–orbit coupling. The free electrons' damping isn't calculated, but taken as 0.1 eV. The transitions between bands are smeared by 0.1 eV, and their lifetimes, which would smooth peaks and dips, are left out.", "A reflectance is a flat surface's at normal incidence, and the colour is that of its mirror reflection in daylight. They and ε are means over polarisations. The film is free-standing and has that mean ε, and the sunlight is AM1.5G. The sphere is far smaller than the wavelength, and a value for a range is a mean over photon energy. The dip is the lowest clear local minimum from 390 to 750 nm, and its place is only rough.", "r²SCAN+rVV10 puts the filled d bands of Cu too high, so any transitions from them begin too low, in a true metal by some tenths of an eV.", "The lowest plasmon is taken as the first energy at which ε₁ rises through zero with an ε₂ under 2, or under 5 if that zero is sharp. The strongest peak of energy loss can lie far higher. Over 8 eV ε₁ often grazes zero, so the plasmon can be many eV wide, and another zero could have counted. Its energy hasn't been tested against measurement."], "structure": {"cell": {"a": 4.882, "b": 18.833, "c": 5.2}, "sites": [["Ba", "4c", 0, 0.1051, 0.25], ["Cu", "4c", 0, 0.3148, 0.25], ["Bi", "4c", 0, 0.4574, 0.25], ["Bi", "4c", 0, 0.7479, 0.25]], "relaxed_in": "r²SCAN+rVV10", "starting_structure": "a calculated one from the Alexandria database"}, "values": {"unscreened_plasma_energy_of_free_electrons_eV": 4.58, "least_unscreened_plasma_energy_over_polarisations_eV": 1.68, "polarisation_of_plasmon_and_onset": "along c", "lowest_plasmon_eV": 10.72, "interband_onset_eV": null, "reflectance_percent": {"450 nm": 44, "550 nm": 42, "633 nm": 46, "650 nm": 47}, "permittivity_at_633_nm": {"ε1": 2.2, "ε2": 12}, "dip_in_reflectance": {"wavelength_nm": 520, "reflectance_percent": 41}, "interband_ε2": {"0.5 eV": 30, "0.75 eV": 14, "1 eV": 13, "1.25 eV": 13, "1.5 eV": 11, "2 eV": 11, "3 eV": 12, "5 eV": 7.7}, "colour_CIELAB": {"L*": 71, "a*": 3, "b*": -1, "C*": 3}, "sunlight_absorbed_by_an_opaque_piece_percent": 47, "daylight_through_a_10_nm_film_percent": 36, "width_of_hyperbolic_range_eV": 0.57, "absorption_of_a_small_sphere_in_water_um2_per_um3": {"400 to 700 nm": 17, "700 to 1350 nm": 7.9}, "mean_interband_ε2_from_800_to_2500_nm": 14}, "ground_state": {"method": "r²SCAN+rVV10", "program": "dft", "energy_above_hull_meV_per_atom": 73, "magnetic_order": "none"}, "notes_on_the_results": {"notes": ["The free electrons' plasma energy is 4.58 eV (4.7 along a, 1.7 along b and 6.2 along c). The plasmon is given for light polarised along c, where the crystal conducts best. With the transitions between bands, the lowest plasmon lies at 10.72 eV, where that polarisation's ε₁ rises through zero and ε₂, with the free electrons' part, is 0.61.", "For light polarised along c, the ε₂ of the transitions between bands is already over 1 at 0.3 eV, the lowest energy that is looked at, so no onset is given. A clear window, in which it stays under 1 just above the plasmon, is looked for only where the plasmon lies under 5 eV.", "At 633 nm, by axis, ε is 0.24 + 6.3i along a, 12 + 16i along b and −5.9 + 13i along c. Depending on the polarisation, it reflects 34% along a, 45% along b and 58% along c, a contrast of 24 points.", "The absorption of a small sphere of it in water has no strong, clear peak between 0.5 and 5 eV, but rises to 68 μm² per μm³ by 5 eV. The sphere's plasmon needs ε₁ near −3.5 and a small ε₂.", "From 0.63 eV to 1.20 eV the crystal is hyperbolic: ε₁ is negative for one polarisation and positive for another, and in both larger in size than ε₂. The loss matters least at 0.80 eV, where ε is −34 + 20i along a, 16 + 9.4i along b and −53 + 23i along c. Its lower end is set by the positive ε₁, and just beyond it ε is 9.7 + 10i along b. Its upper end is set by the positive ε₁, and just beyond it ε is 16 + 16i along b."]}, "run_times": {"this_property": ["r²SCAN+rVV10 single point with independent-particle optics (8 atoms, 280 k-points, 140-point k-mesh for the optics, 136 bands, k·p interpolation between the k-points): 93 s on 4 vCPUs (AMD EPYC)."]}}